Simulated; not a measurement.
{"title": "an adsorbed W atom taking Cl from the terrace, and leaving as WCl, on W(110) with 1 Cl on the cell's terrace", "sort": "a metal adatom's uptake of a ligand, and its desorption", "process": "chemical etching, by neutral molecules or atoms in a vacuum, with no ions, light or solvent", "equation": "*W + *Cl → WCl(g)", "notation": "A star marks an atom or group that is bound to the metal, and (g) one molecule in the gas. The adatom is written with every ligand that touches it, whether or not that also touches the terrace.", "surface": "W(110), with one W adatom as *W, and 1 further Cl on the terrace in each cell (0.9 per nm²). A learned potential relaxed 240 arrangements, and DFT 3 of the lowest that have just those ligands on the adatom, a further Cl near it and a whole terrace. The lowest that kept those ligands and the terrace in DFT is used, and another form may be lower.", "series": [{"series": "A metal's adatom takes a ligand from the terrace and desorbs (the element that it takes: Cl; the atoms of that element that it already has: 0; its other ligands, which are O atoms: 0; the atoms of that element on the cell's terrace: 1)", "what_changes": "the metal and its face", "here": "W on W(110)"}, {"series": "A metal's adatom takes a ligand from the terrace and desorbs (the metal and its face: W on W(110); the atoms of that element that it already has: 0; its other ligands, which are O atoms: 0; the atoms of that element on the cell's terrace: 1)", "what_changes": "the element that it takes", "here": "Cl"}, {"series": "A metal's adatom takes a ligand from the terrace and desorbs (the metal and its face: W on W(110); the element that it takes: Cl; its other ligands, which are O atoms: 0; the atoms of that element on the cell's terrace: 1)", "what_changes": "the atoms of that element that it already has", "here": 0}, {"series": "A metal's adatom takes a ligand from the terrace and desorbs (the metal and its face: W on W(110); the element that it takes: Cl; the atoms of that element that it already has: 0; the atoms of that element on the cell's terrace: 1)", "what_changes": "its other ligands, which are O atoms", "here": 0}], "method": {"slab": "The slab was cut from the bulk crystal, with 4 atomic layers. The lowest 2 are held at the bulk's places. For this record DFT relaxed all but the 32 held atoms of the slab's 66 (W₆₅Cl), in a periodic cell of 10.95 by 10.95 Å at 109° (1.13 nm²) that is 22.5 Å high.", "dft": "Plane-wave PAW DFT, with a cutoff of 510 eV (around which the plane waves fade out), a 3×3 mesh of k-points centred on Γ, Gaussian smearing of 0.2 eV and a dipole correction. Each gas is one molecule in a box, at the same cutoff. Structures were converged on r²SCAN+rVV10's own forces, to 0.03 eV/Å unless a doubt says otherwise, by our optimiser, in which a learned potential only chooses the next point. Each energy is then a single point with a search for lower electronic states, magnetic ones included. The values in rev-vdW-DF2 and RPBE are such single points on r²SCAN+rVV10's structures, and not those methods' own minima or saddles. RPBE has no dispersion term, so can put a state that dispersion binds, as it does a large adsorbed molecule, far too high.", "search": "Paths were searched with the potential PET-MAD (PET-MAD-S 1.6, learned from r²SCAN without spin), with D3(BJ) added. From 2 choices of reacting atoms it relaxed 95 poses with the bonds half made, tried to climb from 2 of them to saddles, and drove the bonds from 10 other starts, and found 12 paths, repeats included. The choices were of these sorts: with Cl pulled along the terrace; with Cl pulled off the terrace. 5 of the lowest paths were then tried in DFT. The record gives the lowest, preferring those without side reactions. Each saddle has a negative curvature in DFT, and was followed down on both sides. A lower path, or another reaction altogether, may exist. Beside those counts, a second search from 22 new starts, with another learned potential, offered DFT two further paths. The path leaves out a move of over 1 Å on the terrace. So a learned potential tried 131 hops, turns and uptakes, in search of a whole route, with any minima that the terrace's symmetry or an exchange of like atoms relates taken as one. DFT sized 1 route, by a few steps of relaxation at new minima, and across the proposed modes of new saddles.", "zero_point_terms": "They are harmonic, from the vibrations of 9 atoms at and around the reacting bonds, with all the others held.", "warnings": "The optimiser's points go through the program's interface for dynamics, which can warn of a trajectory's energy whenever the search jumps to an unrelated structure. A real change of electronic state at a given structure shows against its single point, and is then listed as a doubt."}, "known_errors": ["This sort of step hasn't been checked against measurements. In a related check of 14 measured bonds of H, O, Cl and I atoms to metals, r²SCAN+rVV10 overbound by a mean 12% (28% in the four with a halogen), where RPBE erred by 5%.", "In 25 such steps whose site and path were searched again, from other seeds and harder, the barrier moved by a mean 0.09 eV (16%). It fell by 0.1 to 0.2 eV in four, and rose by 0.1 to 0.5 eV in six. ", "Energies are electronic ones, extrapolated to no smearing, with no zero-point, thermal or entropy terms and no spin–orbit coupling. They hold for this slab and coverage, and the slab's size wasn't varied for this case.", "The adatom stands for one that a step edge, an ion or earlier etching has supplied, and the cost of making it isn't included. Real metals often etch through a thicker reacted layer, or as dimers and trimers, which weren't calculated."], "doubts": ["The leaving molecule has an open shell, for which semilocal DFT without spin–orbit coupling is less sure. That bears only on the energies to the gas."], "reacting_bonds": {"mechanism_searched": "The adatom binds one more Cl, which may also stay bound to the terrace. The path ends at the adsorbed WCl, if that has a minimum, and the desorption is then given only as an energy.", "bonds_to_form": ["W65–Cl66"], "bonds_free_to_break_or_stay": ["W57–Cl66", "W60–Cl66"]}, "outcome": "One saddle was found on the path. The step's largest rise is from the surface before the step to the products apart. The barrier counts from before a move of 1.3 Å to the path's start, whose own saddle wasn't located. At the path's end the new ligand is on 1 terrace atom.", "values": [{"quantity": "barrier", "definition": "The energy of the saddle less that of the surface before the step. The path itself starts 0.13 eV above the latter, and no saddle between those two was converged.", "eV": {"r²SCAN+rVV10": 0.61, "rev-vdW-DF2": 0.55, "RPBE": 0.48}, "agreement": "The slab's 2 methods with dispersion span 0.06 eV, or 10% of r²SCAN+rVV10's value.", "zero_point_term_to_add_eV": {"r²SCAN+rVV10": -0.02}}, {"quantity": "reverse barrier", "definition": "The energy of the saddle less that of the path's end.", "eV": {"r²SCAN+rVV10": 0.24, "rev-vdW-DF2": 0.23, "RPBE": 0.29}, "agreement": "The slab's 2 methods with dispersion span 0.01 eV, or 4% of r²SCAN+rVV10's value.", "zero_point_term_to_add_eV": {"r²SCAN+rVV10": -0.01}}, {"quantity": "largest rise", "definition": "Each method's own largest rise from one state to a later one, between the reactants and the products, among the states that it calculated. In r²SCAN+rVV10 it's from the surface before the step to the products apart.", "eV": {"r²SCAN+rVV10": 7.18, "rev-vdW-DF2": 7.43, "RPBE": 6.06}, "agreement": "The slab's 2 methods with dispersion span 0.25 eV, or 3% of r²SCAN+rVV10's value.", "zero_point_term_to_add_eV": {"r²SCAN+rVV10": -0.04}}, {"quantity": "reaction energy", "definition": "The energy of the products apart less that of the surface before the step. It's negative where the step releases energy. The surface after was relaxed from this path's end, and may not be in its lowest form.", "eV": {"r²SCAN+rVV10": 7.18, "rev-vdW-DF2": 7.43, "RPBE": 6.06}, "agreement": "The slab's 2 methods with dispersion agree on the sign, and span 0.25 eV, or 3% of r²SCAN+rVV10's value. RPBE, without dispersion, has the same sign as r²SCAN+rVV10.", "zero_point_term_to_add_eV": {"r²SCAN+rVV10": -0.04}}, {"quantity": "reaction energy before anything leaves", "definition": "The energy of the path's end less that of the surface before the step. The path's end may not be the adsorbed product's lowest form.", "eV": {"r²SCAN+rVV10": 0.36, "rev-vdW-DF2": 0.33, "RPBE": 0.2}, "agreement": "The slab's 2 methods with dispersion agree on the sign, and span 0.03 eV, or 8% of r²SCAN+rVV10's value. RPBE, without dispersion, has the same sign as r²SCAN+rVV10.", "zero_point_term_to_add_eV": {"r²SCAN+rVV10": -0.01}}, {"quantity": "desorption energy of what leaves", "definition": "The energy of the products apart less that of the path's end. It includes the surface's relaxation afterwards, and no barrier to it was searched for. The path's end may not be the adsorbed product's lowest form.", "eV": {"r²SCAN+rVV10": 6.82, "rev-vdW-DF2": 7.1, "RPBE": 5.86}, "agreement": "The slab's 2 methods with dispersion agree on the sign, and span 0.28 eV, or 4% of r²SCAN+rVV10's value. RPBE, without dispersion, has the same sign as r²SCAN+rVV10.", "zero_point_term_to_add_eV": {"r²SCAN+rVV10": -0.03}}, {"quantity": "reaction energy to the lowest adsorbed product found", "definition": "The energy of the lowest adsorbed product of a separate search, to which no path was calculated, less that of the surface before the step. In it the adatom is on 4 terrace atoms, and has Cl at 2.28 Å (clear of the terrace).", "eV": {"r²SCAN+rVV10": 0.05, "rev-vdW-DF2": 0.08, "RPBE": -0.3}, "agreement": "The slab's 2 methods with dispersion agree on the sign, and span 0.03 eV. RPBE, without dispersion, has the opposite sign to r²SCAN+rVV10."}, {"quantity": "desorption energy from the lowest adsorbed product found", "definition": "The energy of the products apart less that of this adsorbed product. No barrier to it was searched for.", "eV": {"r²SCAN+rVV10": 7.13, "rev-vdW-DF2": 7.35, "RPBE": 6.35}, "agreement": "The slab's 2 methods with dispersion agree on the sign, and span 0.22 eV, or 3% of r²SCAN+rVV10's value. RPBE, without dispersion, has the same sign as r²SCAN+rVV10."}], "rate_constants": {"about": "log₁₀ of rates in s⁻¹ over one saddle at one site, by harmonic transition-state theory. Each takes its method's energies, and r²SCAN+rVV10's quantum vibrations of the atoms that the zero-point terms cover, with those under 50 cm⁻¹ raised to that. The spread is that of the methods with dispersion. It isn't the whole error, since tunnelling, other paths, anharmonic motion and the other atoms' entropy are left out. None is given where a barrier is too low for the theory, or from a molecule that the method binds by under 3kT. They haven't been checked against measurements, and aren't rates of growth or etching.", "tables": [{"of": "From the surface before the step over the saddle. The products lie above this saddle, so the whole step can be far slower.", "rates": [{"celsius": 25, "log10_per_second": {"r²SCAN+rVV10": 3.0, "rev-vdW-DF2": 3.8, "RPBE": 5.0}, "spread_in_decades": 0.8}, {"celsius": 250, "log10_per_second": {"r²SCAN+rVV10": 7.3, "rev-vdW-DF2": 7.9, "RPBE": 8.5}, "spread_in_decades": 0.6}, {"celsius": 600, "log10_per_second": {"r²SCAN+rVV10": 9.7, "rev-vdW-DF2": 10.0, "RPBE": 10.4}, "spread_in_decades": 0.3}]}, {"of": "Backwards from the path's end over the saddle.", "rates": [{"celsius": 25, "log10_per_second": {"r²SCAN+rVV10": 8.6, "rev-vdW-DF2": 8.9, "RPBE": 7.9}, "spread_in_decades": 0.3}, {"celsius": 250, "log10_per_second": {"r²SCAN+rVV10": 10.4, "rev-vdW-DF2": 10.5, "RPBE": 10.0}, "spread_in_decades": 0.1}, {"celsius": 600, "log10_per_second": {"r²SCAN+rVV10": 11.3, "rev-vdW-DF2": 11.4, "RPBE": 11.1}, "spread_in_decades": 0.1}]}]}, "states": {"about": "All of these are r²SCAN+rVV10's, unless a key names another method. An atom's number is its place in the cell, and a bonded neighbour is any atom within about 1.3 times the sum of the covalent radii, which at a saddle can be a mere contact. Energies count from the surface before the step, with any arriving gas far away. An imaginary wavenumber is from DFT's curvature along a direction that the optimiser's model gave, so its size is a lower limit. Atoms' moments are Hirshfeld's. Where a molecule has no bound empty level, its LUMO is a state of its box. A d band's centre is taken from 10 eV below the Fermi level to 5 eV above. The dipole is the whole cell's, and is positive where its positive end is on top.", "in_order": [{"state": "the surface before the step", "is": "a minimum", "energy_eV": 0.0, "lengths_Å": {"W65–Cl66": 5.21, "W57–Cl66": 2.57, "W60–Cl66": 2.48}, "bonded_neighbours_Å": {"W57": "Cl66 2.57, 10 W at 2.67 to 3.17", "W60": "Cl66 2.48, 10 W at 2.69 to 3.18", "W65": "W54 2.45, W49 2.45, W53 2.76, W50 2.76", "Cl66": "W60 2.48, W56 2.57, W57 2.57"}, "bader_charges_e": {"W57": 0.09, "W60": 0.15, "W65": -0.21, "Cl66": -0.64}, "work_function_eV": 4.33, "d_band_centres_from_the_fermi_level_eV": {"W57": -0.31, "W60": -0.29, "W65": 0.1}, "dipole_e_Å": 0.46}, {"state": "the path's start", "is": "a minimum", "energy_eV": 0.13, "lengths_Å": {"W65–Cl66": 4.03, "W57–Cl66": 2.57, "W60–Cl66": 3.52}, "other_bonds_since_the_reactants": "W53–Cl66 formed"}, {"state": "the saddle", "is": "a saddle", "energy_eV": 0.61, "lengths_Å": {"W65–Cl66": 2.88, "W57–Cl66": 3.59, "W60–Cl66": 4.47}, "angles_deg": {"W57–Cl66–W65": 99, "W60–Cl66–W65": 132}, "imaginary_wavenumber_per_cm": 122, "bonded_neighbours_Å": {"W57": "10 W at 2.66 to 3.18", "W60": "10 W at 2.67 to 3.17", "W65": "W49 2.44, W54 2.45, W53 2.64, W50 2.95, Cl66 2.88", "Cl66": "W53 2.49, W65 2.88, W56 2.97"}, "bader_charges_e": {"W57": -0.04, "W60": -0.05, "W65": -0.03, "Cl66": -0.64}, "work_function_eV": 4.59, "dipole_e_Å": 0.3, "other_bonds_since_the_reactants": "W53–Cl66 formed"}, {"state": "the path's end", "is": "a minimum", "energy_eV": 0.36, "lengths_Å": {"W65–Cl66": 2.42, "W57–Cl66": 3.83, "W60–Cl66": 5.13}, "bonded_neighbours_Å": {"W57": "10 W at 2.67 to 3.18", "W60": "10 W at 2.67 to 3.17", "W65": "Cl66 2.42, W54 2.46, W49 2.46, W53 2.68, W50 2.94", "Cl66": "W65 2.42, W53 2.59"}, "bader_charges_e": {"W57": -0.05, "W60": -0.07, "W65": 0.16, "Cl66": -0.62}, "work_function_eV": 4.7, "dipole_e_Å": 0.23, "other_bonds_since_the_reactants": "W53–Cl66 formed, and W56–Cl66 parted"}, {"state": "the surface after the step", "is": "a minimum", "bonded_neighbours_Å": {"W57": "10 W at 2.68 to 3.16", "W60": "10 W at 2.68 to 3.16"}, "bader_charges_e": {"W57": -0.06, "W60": -0.06}, "work_function_eV": 4.99, "dipole_e_Å": 0.06}, {"state": "the leaving gas", "is": "a molecule of WCl", "lengths_Å": {"W65–Cl66": 2.26}, "bonded_neighbours_Å": {"W65": "Cl66 2.26", "Cl66": "W65 2.26"}, "bader_charges_e": {"W65": 0.59, "Cl66": -0.59}, "moments_muB": {"molecule": 5.0, "W65": 4.83, "Cl66": 0.17}, "homo_lumo_gap_eV": {"r²SCAN+rVV10": 1.76}}]}, "structures": {"about": "Positions in Å of the reacting groups and the atoms that hold them, with the vacuum along +z. The minima and saddles are r²SCAN+rVV10's. The slab is periodic in its plane, so two bonded atoms may be printed a cell apart.", "the path's start": "W49 3.63 5.13 12.65; W50 2.76 7.73 12.75; W53 6.31 5.22 12.77; W54 5.50 7.77 12.65; W56 7.30 2.58 12.68; W57 9.13 5.16 12.68; W60 10.09 2.55 12.64; W65 4.41 6.56 14.48; Cl66 7.70 4.23 14.61", "the saddle": "W49 3.62 5.13 12.62; W50 2.77 7.72 12.76; W53 6.38 5.18 12.76; W54 5.49 7.75 12.66; W56 7.31 2.58 12.70; W57 9.15 5.17 12.63; W60 10.04 2.59 12.64; W65 4.72 6.30 14.47; Cl66 6.68 4.27 15.06", "the path's end": "W49 3.63 5.14 12.64; W50 2.75 7.74 12.74; W53 6.39 5.16 12.82; W54 5.49 7.77 12.64; W56 7.30 2.57 12.64; W57 9.14 5.16 12.64; W60 10.04 2.58 12.63; W65 4.68 6.37 14.50; Cl66 6.51 5.07 15.41"}, "run_times": ["search for an adatom's site with the learned potential PET-MAD and D3(BJ), 2 runs (66 atoms): 195 to 351 s each on 16 vCPUs (AMD EPYC, Intel Xeon).", "r²SCAN+rVV10 relaxation, with the learned potential PET-MAD choosing the steps, 8 runs (64 to 66 atoms): 139 to 597 s each on 16 vCPUs (AMD EPYC).", "r²SCAN+rVV10 single point, with a search for lower electronic states, 11 runs (64 to 66 atoms): 463 to 856 s each on 16 vCPUs (AMD EPYC, Intel Xeon).", "r²SCAN+rVV10 relaxations of a molecule in the DFT code, from several shapes and spins (2 atoms): 811 s on 8 vCPUs (AMD EPYC).", "search for the step's paths with the learned potential PET-MAD and D3(BJ) (66 atoms): 427 s on 16 vCPUs (Intel Xeon).", "starts for a second search with the learned potential PET-MAD and D3(BJ) (66 atoms): 161 s on 8 vCPUs (AMD EPYC).", "searches for saddles and their ends with a learned potential, and not DFT, 6 runs (66 atoms): 14 to 65 s each on one shared H100.", "single points on a second search's paths with the learned potential PET-MAD and D3(BJ) (66 atoms): 36 s on 4 vCPUs (Intel Xeon).", "r²SCAN+rVV10 search for saddles and their ends in the DFT code, with the learned potential PET-MAD choosing the steps (66 atoms): 2,288 s on 16 vCPUs (AMD EPYC).", "r²SCAN+rVV10 relaxation of a molecule in the DFT code, with the learned potential PET-MAD choosing the steps, 2 runs (2 atoms): 28 to 36 s each on 8 vCPUs (AMD EPYC).", "r²SCAN+rVV10 single point of a molecule in the DFT code, with a search for lower electronic states, 2 runs (2 atoms): 18 to 21 s each on 8 vCPUs (AMD EPYC).", "rev-vdW-DF2 single point of a molecule in the DFT code, with a search for lower electronic states (2 atoms): 29 s on 8 vCPUs (AMD EPYC).", "RPBE single point of a molecule in the DFT code, with a search for lower electronic states (2 atoms): 21 s on 8 vCPUs (Intel Xeon).", "rev-vdW-DF2 single point, with a search for lower electronic states, 2 runs (66 atoms): 205 to 395 s each on 16 vCPUs (AMD EPYC).", "RPBE single point, with a search for lower electronic states, 2 runs (66 atoms): 292 to 348 s each on 16 vCPUs (AMD EPYC, Intel Xeon).", "rev-vdW-DF2 single points on 3 structures in the DFT code, with a search for lower electronic states (66 atoms): 1,088 s on 16 vCPUs (AMD EPYC).", "RPBE single points on 3 structures in the DFT code, with a search for lower electronic states (66 atoms): 1,061 s on 16 vCPUs (AMD EPYC).", "r²SCAN+rVV10 force constants by finite differences in the DFT code, 4 runs (64 to 66 atoms): 1,349 to 2,500 s each on 16 vCPUs (AMD EPYC, Intel Xeon).", "r²SCAN+rVV10 force constants by finite differences in the DFT code (2 atoms): 122 s on 8 vCPUs (Intel Xeon).", "relaxations with a learned potential, and not DFT (66 atoms): 1 s on one shared H100.", "r²SCAN+rVV10 rough relaxation of a proposed saddle across its mode in the DFT code, with the learned potential PET-MAD choosing the steps (66 atoms): 236 s on 16 vCPUs (AMD EPYC 9755)."]}